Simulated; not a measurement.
{"defect": "a regular O atom, as a place where a carrier may trap itself", "place": "0.1 Å into the amorphous InGa₃Zn₂O₈ from interface 1, amorphous InGa₃Zn₂O₈ under amorphous Al₂O₃", "stack": "amorphous Al₂O₃ on amorphous InGa₃Zn₂O₈", "series": ["regular sites of one stack as traps, in a stack of amorphous Al₂O₃ on amorphous InGa₃Zn₂O₈"], "model": "The clean cell has 270 atoms and is 11.0 × 11.0 Å in the plane. It repeats 14 Å of amorphous InGa₃Zn₂O₈ and 11 Å of amorphous Al₂O₃, with no vacuum. The periodic stack has 14 Å of amorphous InGa₃Zn₂O₈ and 11 Å of amorphous Al₂O₃, with two abrupt interfaces and no hydrogen. Both glasses were melted and quenched together, with walls to keep their cations from mixing, on the learned potential NEP89, and then annealed on the learned potential PET-MAD, while a restraint kept the layers from polarising along the normal. This one was chosen from 8 that r²SCAN relaxed, by their energies, gaps, built-in fields and odd coordinations. It was quenched as InGaZnO₄, and Ga then replaced half of the In, evenly in depth and on the sites with fewer neighbours. r²SCAN aged it by keeping whichever of 1022 local disturbances lowered it, and relaxed its atoms and its period at a fixed area. The glass rearranged on that replacement, with atoms moving by up to 2.2 Å, so a site may have other neighbours than in the InGaZnO₄ stack. It is one model of many possible local structures.", "method": "Plane-wave PAW DFT in our DFT code, with waves that fade out about a cutoff of 510 eV and end at 561, the one k-point (¼, ¼, ¼) and 0.01 eV of Gaussian smearing. The meta-GGA r²SCAN and the screened hybrid HSE06 each relaxed all the atoms, at a fixed lattice. The learned potential PET-MAD, which knows no charge, relaxed 40 starts near this site and proposed 9 forms. Rough neutral single points, and then the relaxed states' orbitals, suggested which charges could be stable with the Fermi level between about 0.0 and 4.5 eV on HSE06's scale below. No charge past ±4 was tried, nor past ±2 in a cell that differs from the clean one only by an O atom or an added H. r²SCAN relaxed the likeliest forms, and some that were built by rule, with the charge +2, +1 or 0. In each charge that it held, it also relaxed any new form among the lowest two that another learned potential found from those forms and 32 or more distortions. That search had two rounds, whose starts and forms are counted together, repeats included. The second had more and other distortions, and handed up to twice as many forms to r²SCAN. HSE06 relaxed the lowest of them and further starts, with the charge +1 or 0. Each charge's lowest state was then solved again, in every functional, with a free spin and a search for lower electronic states. A charge counts only if it stays at the defect. Its periodic images are removed by this study's own solution of Komsa and Pasquarello's model, with a Gaussian charge and a fitted dipole between layers of calculated permittivity, lined up at the far atoms. As a check, HSE06 relaxed each state again in a cell of twice the area, without that search. A layer's band edges are calculated apart, in the same functional on a k-mesh, and lined up by the potential at its inner atoms. They are the bulk material's, and lack a thin layer's confinement, though a monolayer's are those of the lone sheet. A crystal's have r²SCAN's shift from spin–orbit coupling, which nothing else has, and a glass's lie in the tails of its bands. No energy has vibrations or temperature.", "known_errors": "Against 10 measured levels of dangling bonds at Si and SiC under SiO₂, HSE06 was 0.58 eV off on average (28% of the gap). That failed our check, as it did no better between like cases than predicting no change. On Si its +1/0 levels were on average 0.31 eV too low (28%), and its 0/−1 levels 0.13 eV too high (12%). On SiC those of a C adatom over a second-layer C, which may not be the measured centre, were 2.01 eV too high (62%). Against 46 measured levels of main-group defects in bulk crystals, placed in the middle of such stacks' channels, HSE06 gave a value for 43, and was 0.13 eV off on average (7% of the gap). That missed our marks, but beat predicting no change between like cases. Against 24 measured levels of transition metals placed likewise, HSE06 was 0.18 eV off on average (13% of the gap). That passed our check. Against 9 measured levels in insulators, which are less surely assigned, HSE06 gave a value for 7, and was 0.54 eV off on average (8% of the insulator's calculated gap), mostly too low. That missed our marks, but beat predicting no change between like cases. Against 36 measured valence offsets at insulators, HSE06 was 0.73 eV off on average (36% of their size), mostly too low. That missed our marks, but beat predicting no change between like cases. HSE06's isotropic hyperfine couplings were a median of 22% from 9 measured ones. That missed our marks, but beat predicting no change between like cases. A 4×4 k-mesh moved r²SCAN's formation energies of seven defects by up to 0.03 eV (about 1%) in a stack on Si that is 12 Å wide, and a Si vacancy's by 0.18 eV (about 5%) in one of 11 Å. The search for forms had one round unless the method says two, and it can miss a lower one, above all in a glass. After one round, a harder search put some charge over 0.1 eV lower in r²SCAN in 18 of 70 random defects, by 0.55 eV on average (19% of those formation energies) and up to 1.3. After two, a third round did so in 8 of 50 others, by 0.47 eV on average (23% of those formation energies) and up to 1.0. A state with fewer than two unpaired electrons had our DFT code's light search for lower electronic states, and its standard one lowered none of 180 such states. In 139 defects, VASP's r²SCAN levels on the same structures differed by 0.02 eV on average (0.8% of the first layer's HSE06 gap).", "notes": ["The clean stack has this site as it stands, so the formation energies are only those of charging or reshaping it.", "None of the other charges that were tried gave HSE06 a deep level in that range. This cell can't show a shallow level.", "In HSE06 the valence band of amorphous Al₂O₃ reaches into the gap of amorphous InGa₃Zn₂O₈, to 0.26 eV, so a level or a Fermi level under that lies in that band."], "conventions": "Edges, levels and orbitals count from each functional's own valence edge of amorphous InGa₃Zn₂O₈, where that layer comes nearest to the defect. A formation energy has the Fermi level there. Atoms keep their numbers in the clean stack. The near atoms' places count from the defect's centre, with z across the layers. Each is at its periodic image nearest that, so a bond may cross the cell's edge. An IAO charge is an atom's charge in our DFT code's intrinsic atomic orbitals.", "the_site_in_the_clean_stack_in_HSE06": {"atoms": [{"atom": "O264", "bonds_angstrom": ["Al 1.735", "Ga 1.817"], "bond_angles_degrees": [125.7], "iao_charge": -0.89}]}, "band_edges_eV": {"HSE06": {"amorphous InGa₃Zn₂O₈": {"valence": 0.0, "conduction": 2.86}, "amorphous Al₂O₃": {"valence": 0.26, "conduction": 5.7}}, "HISS": {"amorphous InGa₃Zn₂O₈": {"valence": 0.0, "conduction": 3.81}, "amorphous Al₂O₃": {"valence": 0.2, "conduction": 6.71}}, "TASK": {"amorphous InGa₃Zn₂O₈": {"valence": 0.0, "conduction": 2.71}, "amorphous Al₂O₃": {"valence": 0.15, "conduction": 6.27}}, "r²SCAN": {"amorphous InGa₃Zn₂O₈": {"valence": 0.0, "conduction": 1.71}, "amorphous Al₂O₃": {"valence": 0.19, "conduction": 4.57}}}, "lowest held charges as the Fermi level rises through the gap of amorphous InGa₃Zn₂O₈": {"HSE06": ["0"], "HISS": ["0"], "TASK": ["0"], "r²SCAN": ["0"]}, "charge_states": [{"charge": "0", "formation_energy_eV": {"HSE06": 0.0, "HISS": 0.0, "r²SCAN": 0.0}, "in_HSE06": {"net_spin_moment_mu_B": 0, "atoms": [{"atom": "O264", "bonds_angstrom": {"Al178": 1.735, "Ga14": 1.817}, "bond_angles_degrees": [125.7], "iao_charge": -0.89, "iao_charge_in_the_clean_stack": -0.89}], "largest_move_of_a_host_atom_angstrom": {"within 5 Å": 0.0, "beyond": 0.0}, "included_correction_for_periodic_images_eV": 0.0, "near_atoms_angstrom": {"O264": [0.0, 0.0, 0.0], "Al178": [-0.08, 0.81, 1.53], "Ga14": [0.17, -1.79, -0.25], "O262": [-0.8, -0.23, 2.73], "O260": [-0.78, -2.42, 1.31], "Ga11": [-0.37, 2.82, -0.38], "O101": [-1.04, 2.32, 1.33], "O193": [-1.24, 1.98, -1.72], "O122": [1.52, 1.35, 2.12], "O84": [1.93, -2.18, -0.83], "O225": [3.15, -0.01, 0.64], "Zn44": [-2.89, 1.11, -1.26], "O115": [1.73, -1.81, 2.3], "O106": [1.47, 3.07, -0.18], "O138": [-0.5, -3.12, -1.38], "Al157": [0.06, -1.82, 2.95], "Zn43": [-0.29, 1.22, -3.24]}}, "change of HSE06's formation energy in a cell of twice the area, eV": 0.0}], "charges_tried_and_not_held": {"HSE06": {"+1": "the charge or a change of bonds went elsewhere in the stack"}, "r²SCAN": {"+2": "a hole lay in the stack's own filled states, wholly or in part", "+1": "the charge or a change of bonds went elsewhere in the stack"}}, "run_times": ["r²SCAN relaxation in our DFT code, 8 runs (270 atoms): 67 to 1,874 s each on 16 vCPUs (AMD EPYC, Intel Xeon).", "search of the defect's forms with the learned potential PET-MAD, 2 runs (270 atoms): 118 to 168 s each on 16 vCPUs (Intel Xeon).", "r²SCAN single point with a search for lower states in our DFT code, 2 runs (270 atoms): 137 to 253 s each on 16 vCPUs (AMD EPYC, AMD EPYC 9755).", "r²SCAN rough single points on the proposed forms in our DFT code, 3 runs (270 atoms): 32 to 354 s each on 16 vCPUs (AMD EPYC, Intel Xeon).", "relaxations with a learned potential, and not DFT, 2 runs (270 atoms): 7 to 11 s each on one shared H100.", "HSE06 relaxation in our DFT code, 2 runs (270 to 540 atoms): 25 to 29 s each on one H200.", "HSE06 single point with a search for lower states in our DFT code (270 atoms): 588 s on 32 vCPUs (AMD EPYC).", "HSE06 relaxation in our DFT code (270 atoms): 595 s on 16 vCPUs (Intel Xeon).", "HSE06 relaxation in our DFT code, 2 runs (270 to 540 atoms): 27 to 99 s each on one H100.", "HSE06 single point with a search for lower states in our DFT code (270 atoms): 37 s on one H100.", "HISS single point with a search for lower states in our DFT code (270 atoms): 50 s on one H100.", "HISS single point with a search for lower states in our DFT code (270 atoms): 559 s on 32 vCPUs (AMD EPYC).", "TASK single point with a search for lower states in our DFT code (270 atoms): 18 s on one H100.", "TASK single point with a search for lower states in our DFT code (270 atoms): 145 s on 16 vCPUs (AMD EPYC)."]}